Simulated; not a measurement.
{"formula": "CaPd8", "space_group": "I4/mmm", "property": "orbital make-up of the electronic states", "method": {"name": "r²SCAN, with Löwdin's projections of the states", "program": "our DFT code", "known_error": "In our tests on 61 crystals, our DFT code and VASP agreed within 0.05 eV on a centre and 1 point on a share nine times in ten, but another choice of orbitals often changes a share by 10 to 60% of itself, and typically moves a centre by 0.1 eV, or by 0.3 for an early metal's d and 0.7 for a metal's p."}, "notes": ["Our DFT code projects the states on free atoms' orbitals, made orthogonal by Löwdin's method, and our own script averages over energy, so counts and shares are approximate.", "A shell's centre is the mean energy of the middle 80% of its filled states, over all its element's atoms, and its marks are the means around their 10% and 90% points. Its count includes its share of the bonds, so a formally empty shell has one too.", "Energies are from the Fermi level, and states are counted down to −12 eV. A shell may have gaps between its marks, so its centre is a mean and needn't be a level. Weight in a distant band can pull a mark far out, and the centre too.", "Densities of states are of both spins, and are converged to about 5%, except beside narrow peaks and in dips. Those at the Fermi level are averaged over about 0.1 eV, so beside a steep edge they take in its tail.", "The rest of the states lies in shells that aren't named, such as most elements' outer s, or in no orbital, as between the atoms. Most metals' empty p shells aren't projected on, so their neighbours' counts and shares take in part of that weight.", "The empty d shell of Ca is projected on for the shares, and not for the counts.", "The d shell of Ca is wide enough to take in part of the neighbours' states, so its weight at the Fermi level can be too high."], "structure": {"cell": {"a": 8.467, "c": 3.969}, "sites": [["Ca", "2a", 0, 0, 0], ["Pd", "8h", 0.3286, 0.3286, 0], ["Pd", "8i", 0.3368, 0, 0]], "relaxed_in": "r²SCAN", "starting_structure": "a calculated one from the Alexandria database"}, "values": {"filled_shells": {"Pd 4d": {"electrons_per_atom": 9.4, "centre_eV": -2.33, "lower_mark_eV": -4.2, "upper_mark_eV": -0.5}}, "states_at_the_fermi_level_per_eV_per_atom": 1.25, "mean_states_per_eV_per_atom_in_ranges_from_the_fermi_level": {"−1.5 to 0 eV": 1.84, "−0.3 to 0 eV": 1.44, "0 to 0.3 eV": 0.82, "0 to 1.5 eV": 0.38}, "shares_at_the_fermi_level_percent": {"Pd 4d": 93, "Ca 3d": 1, "the rest": 7}, "states_at_the_fermi_level_per_eV_per_atom_of_its_element": {"Ca 3d": 0.071, "Pd 4d": 1.31}}, "ground_state": {"method": "r²SCAN", "program": "our DFT code", "energy_above_hull_meV_per_atom": 36, "magnetic_order": "none"}, "notes_on_the_results": {"notes": ["Within 1.5 eV of the Fermi level the density of states, per eV and atom and averaged over about 0.1 eV, is highest (2.26) at −0.55 eV. Within 1.5 eV of the Fermi level it is lowest (0.25) at +0.90 eV."]}, "run_times": {"this_property": ["Our DFT code, r²SCAN single point with density of states, 2 runs (9 atoms, 10×10×10 k-mesh, 18×18×18 k-mesh for the density of states): 31 to 34 s each on 16 vCPUs (AMD EPYC).", "Of these, the runs added for the analysis of the shells (methods run: r²SCAN) used 9.1 vCPU-minutes.", "Of these, the runs added for the analysis of the Fermi level (methods run: r²SCAN) used 8.3 vCPU-minutes.", "A calculation may also rest on runs that weren't added for it."]}}